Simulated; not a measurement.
{"formula": "NaLa2OsO6", "space_group": "P2_1/c", "property": "Mössbauer parameters", "of": {"nucleus": "189Os"}, "method": {"name": "r²SCAN", "program": "dft", "known_error": "These runs use the DFT code's usual PAW data, as the ground state did."}, "notes": ["The parameters are for atoms at rest. Velocities are for the γ ray of 36.2 keV. The coupling is eQVzz, for the ground level's tabulated quadrupole moment Q of +860 mb (Stone, IAEA, INDC(NDS)-0833, 2021).", "The hyperfine field rests on the calculated magnetic order, leaves out its orbital and dipolar parts, which can be as large, and isn't given as a value. It has hardly been tested at this nucleus, and may be several times off.", "The isomer shift is against a source of ¹⁸⁹Ir, from the density at the nucleus by a straight line that is fitted to the measured shifts of 5 sites. So few sites, none of them in an alloy, make the known error itself unsure, and three of them are complex ions, which we calculated in salts of our own choice. We haven't compared this nucleus's calculated couplings with measured ones.", "Spin–orbit coupling is left out, which can move the gradients at and beside Os. In our tests it moved some heavy elements' by next to nothing, and Bi's in Bi₂Se₃ by over half.", "The gradients are those of the magnetic state, whose order, uneven filling of the orbitals or slight distortion can give a site a gradient or an asymmetry that the structure's symmetry forbids.", "The gradient at Os depends on how its open d shell is filled, which spin–orbit coupling, left out here, can change. In our tests on four salts of Fe with nearly degenerate d orbitals, the splittings were mostly 1.6 to 3 times too large.", "A range runs over a site's atoms, which the magnetic state makes differ.", "The remaining notes are on the crystal's structure and ground state.", "With spin–orbit coupling a gap in r²SCAN is usually too narrow, so it needn't be nearer the real one than the gap without.", "The magnetic orders were compared without spin–orbit coupling, which is strong on Os, and can change which is lowest.", "r²SCAN can choose the wrong magnetic order, or give one to a crystal that really has none."], "caution": "The crystal's structure or ground state is in some doubt; see the notes after the results.", "structure": {"cell": {"a": 5.619, "b": 5.951, "c": 9.771, "beta": 124.52}, "sites": [["Na", "2a", 0, 0, 0], ["La", "4e", 0.2311, 0.0641, 0.7476], ["Os", "2d", 0.5, 0, 0.5], ["O", "4e", 0.1638, 0.176, 0.4511], ["O", "4e", 0.269, 0.7215, 0.4383], ["O", "4e", 0.3765, 0.0425, 0.269]], "relaxed_in": "r²SCAN", "starting_structure": "a measured one from the Crystallography Open Database"}, "values": {"sites": {"Os": {"isomer_shift_mm_per_s": -0.15, "quadrupole_coupling_mm_per_s": 1.79, "Vzz_1e21_V_per_m2": 2.52, "asymmetry": {"from": 0.52, "to": 0.56}, "Vzz_axis": "towards a neighbouring O", "contact_hyperfine_field_T": null}}}, "ground_state": {"method": "r²SCAN", "program": "dft", "energy_above_hull_meV_per_atom": 0, "magnetic_order": "antiferromagnetic"}, "notes_on_the_results": {"notes": ["At Os the calculation gives a contact hyperfine field of size 103.4 T.", "By Löwdin's projections in the DFT code, Os's d orbitals hold 5.73 electrons, and dxy + dx²−y² − (dxz + dyz)/2 − dz² is 0.00, with z along the axis of Vzz. These counts move charge from anions to cations, so they compare only between sites with like neighbours, and to about 0.03 electron. A positive imbalance makes Vzz more positive, but uneven p orbitals, which aren't counted, often outweigh it.", "The remaining notes are on the crystal's structure and ground state.", "The ground state's band edges weren't searched for again with spin–orbit coupling, so its gap with that may be too wide.", "Without a U, the gap in r²SCAN of a compound with moments on an open d shell can be several times too narrow."]}, "run_times": {"this_property": ["r²SCAN single point with electric field gradients (40 atoms, 96 k-points, spin-polarised): 1.8 min on 16 vCPUs (Intel Xeon).", "r²SCAN single point (40 atoms, 96 k-points, spin-polarised): 88 s on 16 vCPUs (AMD EPYC).", "Together these used 53 vCPU-minutes."]}}